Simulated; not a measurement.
{"formula": "RbLiTb2S4", "space_group": "Cmcm", "property": "relaxed structure and formation energy", "method": {"name": "r²SCAN", "program": "our DFT code", "known_error": "On compounds of trivalent lanthanides with 4f in the core in our tests, it missed measured volumes by 1.5% and five formation enthalpies by 0.1 eV per atom on average. Its competing phases and elements may have used any of our builds. Put on one zero, their energies agreed within 0.13 meV per atom in nine of ten, but about one magnetic run in fifty ended in another state."}, "notes": ["A learned potential took the relaxation's first steps, and DFT finished it. No distortion of lower symmetry was looked for, except any that an order of spins or orbitals brings, so the crystal may be unstable against one.", "The hull is built from a list of measured and predicted phases of these elements, in the same method. Most of those were relaxed by a learned potential and then loosely by DFT, which in a few left the potential's cell as it was.", "A label such as S1 counts that element's sites, in the structure's order.", "Our list of phases has no other structure of this formula, so none was compared.", "Tb is calculated as trivalent, with its 4f electrons held in the core, so their moment and levels are left out. Its PAW file is pslibrary's, regenerated with an added f projector that was set by agreement with VASP.", "Holding 4f in the core leaves false steps in formation energy from one lanthanide to the next. The energy above the hull mostly cancels these steps. A frozen 4f shell overstates the lanthanides' contraction. In our r²SCAN tests against measured cells, insulators' volumes were typically 2% too large with Pr or Nd and 1 to 2% too small with Dy to Tm, against 0.5% too large with Y, La or Lu.", "The gap in r²SCAN is usually too narrow, but the 4f levels that are left out, above all Pr's and Tb's, can really lie inside a wide gap, and make the real one narrower still."], "values": {"formation_energy_eV_per_atom": -2.136, "energy_above_hull_meV_per_atom": 2, "band_gap_eV": 2.26, "gap_is_direct": false, "least_direct_gap_eV": 2.31, "density_g_per_cm3": 4.63, "volume_Å3_per_atom": 24.14, "magnetic_order_without_4f_moments": "none", "dimensions_of_bonding": 3, "is_polar": false, "nearest_neighbours_Å": {"Li–S": 2.36, "Tb–S": 2.73, "Rb–S": 3.26}, "neighbours": {"Rb": "8 S (2 at 3.26, 4 at 3.39 and 2 at 3.79 Å) and 3 Li (2 at 3.65 and 1 at 3.77 Å) [1 more S at 4.25 Å]", "Li": "4 S at 2.36 Å [LiS₄ tetrahedron, angles 105 to 118°]", "Tb": "6 S at 2.73 to 2.86 Å [TbS₆ octahedron, angles 82 to 97°]", "S1": "4 Tb at 2.86 Å and 2 Rb at 3.79 Å", "S2": "2 Li at 2.36 Å (118° apart), 2 Tb at 2.75 Å and 2 Rb at 3.26 Å", "S3": "1 Li at 2.36 Å, 3 Tb (2 at 2.73 and 1 at 2.74 Å) and 2 Rb at 3.39 Å"}, "shortest_distances_of_other_pairs_Å": {"Li–Tb": 3.38}, "lowest_mixture_of_other_formulas": [{"formula": "LiTbS2", "space_group": "R-3m", "share_of_atoms": 0.5, "formation_energy_eV_per_atom": -2.118, "structure_is_from": "the Materials Project"}, {"formula": "RbTbS2", "space_group": "R-3m", "share_of_atoms": 0.5, "formation_energy_eV_per_atom": -2.159, "structure_is_from": "the Materials Project"}], "energy_above_that_mixture_meV_per_atom": 2}, "structure": {"cell": {"a": 4.052, "b": 13.608, "c": 14.01}, "sites": [["Rb", "4c", 0, 0.1065, 0.25], ["Li", "4c", 0, 0.8295, 0.25], ["Tb", "8f", 0, 0.3659, 0.0606], ["S", "4a", 0, 0, 0], ["S", "4c", 0, 0.4185, 0.25], ["S", "8f", 0, 0.2604, 0.6059]], "relaxed_in": "r²SCAN", "before_relaxation": {"source": "a calculated one from the Alexandria database", "space_group": "Cmcm", "cell": {"a": 4.069, "b": 13.692, "c": 14.066}, "sites": [["Rb", "4c", 0, 0.1059, 0.25], ["Li", "4c", 0, 0.8295, 0.25], ["Tb", "8f", 0, 0.3659, 0.0606], ["S", "4a", 0, 0, 0], ["S", "4c", 0, 0.4183, 0.25], ["S", "8f", 0, 0.2597, 0.6053]]}}, "notes_on_the_results": {"notes": ["Through its 4 S, Li shares edges with 4 Tb, and corners with 2 Li (Li–S–Li 118°) and 2 Tb. Through its 6 S, Tb shares edges with 2 Li and 5 Tb, and corners with 1 Li and 3 Tb (Tb–S–Tb 150 to 180°). That count leaves out Rb.", "The formation energy is relative to bcc Rb, bcc Li, hcp Tb (taken without spin, though weak 5d moments would lower that metal by about 20 meV per atom in r²SCAN with 4f frozen) and orthorhombic S₈.", "No moments survive from a start with parallel spins.", "The band gap is indirect, from a point near k = (0, 1, 0.39) to the zone-boundary point k = (0, 1, 0). At their nearest, the two edges' k-points lie 0.17 Å⁻¹ apart. The least direct gap lies at a point near k = (0, 1, 0.33). Here k is in the reciprocal axes of the conventional cell."]}, "run_times": {"relaxation_and_ground_state": ["The learned potential PET-OMat, first guess at the structure, which DFT may not use (16 atoms): 11 s on 4 vCPUs (Intel Xeon).", "Our DFT code, r²SCAN single point, 2 runs (16 atoms): 24 s (24 k-points, spin-polarised) and 31 s (96 k-points) on 4 vCPUs (Intel Xeon).", "Our DFT code, r²SCAN relaxation (16 atoms, 24 k-points, 5 steps): 43 s on 4 vCPUs (Intel Xeon).", "Our DFT code, r²SCAN single point with band energies (16 atoms, 24 k-points, bands at 60 k-points): 14 s on 16 vCPUs (Intel Xeon).", "Our DFT code, r²SCAN single point with band energies, 2 runs (16 atoms, 24 k-points): 17 s (bands at 9 k-points) and 21 s (bands at 25 k-points) on 4 vCPUs (Intel Xeon).", "Together these used 14 vCPU-minutes."]}}